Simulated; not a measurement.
{"formula": "Cu3VTe3Se", "space_group": "R3m", "property": "refractive index and optical absorption", "method": {"name": "r²SCAN by independent particles, moved to HSE06's gap, without excitons, local fields, phonons or spin–orbit coupling", "program": "dft", "known_error": "In our tests on 54 crystals with direct gaps over 1.2 eV, it missed the refractive index measured below the gap by 3% on average, while Abbe numbers were about a quarter too high, and absorption near the edge was often only half the measured."}, "notes": ["If p, d or f levels of Te form a band edge, spin–orbit coupling mixes them, which can brighten a weak or forbidden transition, though not one that parity forbids.", "The onsets share the error of HSE06's gap. In our tests on nine compounds of Cu with an early transition metal, HSE06 was usually too wide, by 0.3 eV on average, and in two such oxides of Ag it was within 0.25.", "Coordinates of k are in the reciprocal axes of the conventional cell.", "The remaining notes are on the crystal's structure and ground state.", "r²SCAN puts Cu's and Ag's filled d levels too high, so such a compound's gap is typically 0.6 to 1.1 eV too narrow, and can close."], "values": {"refractive_index_at_long_wavelengths": 3.2, "electronic_permittivity": 10.2, "refractive_index_at_589_nm": 4.42, "refractive_index_at_589_nm_by_polarisation": {"across c": 4.3, "along c": 4.66}, "birefringence_at_long_wavelengths": 0.106, "birefringence_at_589_nm": 0.362, "abbe_number": null, "onset_of_direct_absorption_at_1_per_μm_eV": 1.72, "onset_above_band_gap_eV": 0.62, "onset_of_direct_absorption_at_10_per_μm_eV": 1.85, "direct_absorption_at_589_nm_per_μm": 39, "efficiency_of_an_ideal_solar_cell_0.5_μm_thick_by_direct_absorption_percent": 17.3}, "structure": {"cell": {"a": 8.174, "c": 10.265}, "sites": [["Cu", "9b", 0.1638, 0.8362, 0], ["V", "3a", 0, 0, 0.1662], ["Te", "9b", 0.1704, 0.8296, 0.2496], ["Se", "3a", 0, 0, 0.9379]], "relaxed_in": "r²SCAN", "starting_structure": "a calculated one from the Materials Project"}, "ground_state": {"method": "r²SCAN", "program": "dft", "energy_above_hull_meV_per_atom": 2, "magnetic_order": "none"}, "notes_on_the_results": {"notes": ["Every transition is moved up by 0.39 eV, which makes the least direct gap 1.47 eV, as in HSE06. The band gap in HSE06 is 1.10 eV, and without phonons nothing is absorbed between the two.", "The transition across r²SCAN's least direct gap, at a point near k = (0, 0.39, 1.11), is forbidden or nearly so: its Kane energy 2|p|²/m is under 0.01 eV. No transition at that point up to 3.0 eV higher has a mean Kane energy of 1 eV.", "The polarisations' onsets lie close together: their spread, from where one reaches 1 per μm to where all do, is 0.03 eV.", "Up to 8 eV, the mean ε₂, smoothed, has peaks of 15 at 2.1 eV, 14 at 2.6 eV, 11 at 3.3 eV and 9.3 at 5.4 eV.", "Light of 589 nm lies above the direct gap, so the index there is the real part of a complex one, which we haven't tested and which can change fast with the wavelength. The mean index doesn't rise from 656 nm to 486, where it is 4.65 and 3.94, so it has no Abbe number.", "Sunlight (AM1.5G) offers 44.2 mA/cm² above the band gap of 1.10 eV, of which a film 500 nm thick on a mirror, with no reflection at its front, absorbs 23.8 by direct transitions. With only the radiative loss of a perfect absorber with that gap, a film's efficiency would be 17.3%. With so indirect a gap a real film also absorbs with a phonon's help, as silicon does, and could be far more efficient.", "Spin–orbit coupling, which is left out, narrows the band gap by 0.06 eV, but hardly changes the least direct one."]}, "run_times": {"this_property": ["HSE06 single point with band energies (8 atoms, 108 k-points, bands at 5 k-points): 59 s on 16 vCPUs (AMD EPYC).", "HSE06 single point (8 atoms, 108 k-points): 55 s on 16 vCPUs (AMD EPYC).", "r²SCAN single point with independent-particle optics, 2 runs (8 atoms, 196 k-points): 27 s (1 k-point for the optics, 18 empty bands) and 18 min (42 empty bands) on 4 vCPUs (AMD EPYC).", "Together these used 1.7 vCPU-hours."]}}